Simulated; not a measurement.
{"formula": "SnSiSe4", "space_group": "P-42c", "property": "orbital make-up of the electronic states", "method": {"name": "r²SCAN+rVV10, with Löwdin's projections of the states", "program": "our DFT code", "known_error": "In our tests on 61 crystals, our DFT code and VASP agreed within 0.05 eV on a centre and 1 point on a share nine times in ten, but another choice of orbitals often changes a share by 10 to 60% of itself, and typically moves a centre by 0.1 eV, or by 0.3 for an early metal's d and 0.7 for a metal's p."}, "notes": ["Our DFT code projects the states on free atoms' orbitals, made orthogonal by Löwdin's method, and our own script averages over energy, so counts and shares are approximate.", "A shell's centre is the mean energy of the middle 80% of its filled states, over all its element's atoms, and its marks are the means around their 10% and 90% points. Its count includes its share of the bonds, so a formally empty shell has one too.", "Energies are from the valence-band top, and states are counted down to −17 eV. A shell may have gaps between its marks, so its centre is a mean and needn't be a level. Weight in a distant band can pull a mark far out, and the centre too.", "The shares of the highest filled and the lowest empty state are means over any states that are degenerate with them. Those within 0.3 eV can differ, since a flatter band nearby can outweigh that state.", "The rest of the states lies in shells that aren't named, such as most elements' outer s, or in no orbital, as between the atoms.", "These states are calculated without spin–orbit coupling, which would split Se 4p and Sn 5p."], "caution": "The crystal's structure or ground state is in some doubt; see the notes after the results.", "structure": {"cell": {"a": 5.861, "c": 9.689}, "sites": [["Sn", "2e", 0, 0, 0], ["Si", "2b", 0.5, 0, 0.25], ["Se", "8n", 0.2544, 0.2829, 0.6296]], "relaxed_in": "r²SCAN+rVV10", "starting_structure": "a calculated one from the Alexandria database"}, "values": {"filled_shells": {"Sn 5s": {"electrons_per_atom": 1.3, "centre_eV": -7.9, "lower_mark_eV": -13.4, "upper_mark_eV": -5.1}, "Sn 5p": {"electrons_per_atom": 2.0, "centre_eV": null, "lower_mark_eV": null, "upper_mark_eV": -1.9}, "Si 3p": {"electrons_per_atom": 2.3, "centre_eV": null, "lower_mark_eV": null, "upper_mark_eV": -2.3}, "Se 4p": {"electrons_per_atom": 4.4, "centre_eV": -2.28, "lower_mark_eV": -5.6, "upper_mark_eV": -0.4}}, "shares_within_0.3_eV_of_the_valence_band_top_percent": {"Se 4p": 96, "Si 3p": 1, "the rest": 2}, "shares_within_0.3_eV_of_the_conduction_band_bottom_percent": {"Se 4p": 53, "Sn 5s": 35, "Sn 5p": 2, "Si 3p": 1, "the rest": 10}, "shares_of_the_highest_filled_state_percent": {"Se 4p": 91, "Sn 5s": 4, "Si 3p": 1, "the rest": 3}, "shares_of_the_lowest_empty_state_percent": {"Se 4p": 50, "Sn 5s": 39, "the rest": 11}}, "ground_state": {"method": "r²SCAN+rVV10", "program": "our DFT code", "energy_above_hull_meV_per_atom": 33, "magnetic_order": "none"}, "notes_on_the_results": {"notes": ["Part of Sn 5p lies far down, among the s bands, which pull its lower mark down to −13.0 eV, and can pull its centre too, which comes out at −4.86 eV, so neither is given as a value.", "Part of Si 3p lies far down, among the s bands, which pull its lower mark down to −12.9 eV, and can pull its centre too, which comes out at −5.87 eV, so neither is given as a value.", "The remaining notes are on the crystal's structure and ground state.", "At its size, the gap in r²SCAN+rVV10 is typically 20 to 40% too narrow, by our tests, and can be under half the real one."]}, "run_times": {"this_property": ["Our DFT code, r²SCAN+rVV10 single point with density of states (12 atoms, 75 k-points, 600-point k-mesh for the density of states): 31 s on 16 vCPUs (AMD EPYC)."]}}